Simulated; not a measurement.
{"formula": "SrCuO2", "space_group": "Cmcm", "property": "vacancy", "of": {"defect": "O vacancy", "site": ["O", "4c", 0, 0.5553, 0.25], "charge": 0}, "method": {"name": "r²SCAN supercell, relaxed in a fixed cell", "program": "dft", "known_error": "In 25 pure metals the vacancy's energy was 0.3 eV from the measured one on average and up to 1.1 eV off, and O's in twelve oxides 0.8 eV and up to 1.9; no alloy or metallic compound was checked, and of magnetic compounds only two oxides, whose O vacancies were 0.3 and 0.9 eV too high."}, "notes": ["It is in an antiferromagnetic supercell of 80 atoms that repeats every 10.5 Å.", "In the compound the chemical potential of O is at most its element's, and wherever it is lower, the vacancy costs less by as much.", "Only the neutral defect was calculated, though in a crystal with a gap a charged one may cost less.", "An element's sites are numbered in the order in which the structure lists them.", "The remaining notes are on the crystal's structure and ground state.", "r²SCAN can choose the wrong magnetic order, or give one to a crystal that really has none."], "caution": "The crystal's structure or ground state is in some doubt; see the notes after the results.", "values": {"formation_energy_with_its_atom_put_in_its_element_eV": 2.74, "the_same_with_no_atom_moved_eV": 3.2, "element_as": "O₂ molecules", "change_of_net_moment_muB": 0.0}, "structure": {"cell": {"a": 3.591, "b": 16.222, "c": 3.913}, "sites": [["Sr", "4c", 0, 0.168, 0.25], ["Cu", "4c", 0, 0.4384, 0.25], ["O", "4c", 0, 0.321, 0.25], ["O", "4c", 0, 0.5553, 0.25]], "relaxed_in": "r²SCAN", "starting_structure": "a calculated one from the Materials Project"}, "ground_state": {"method": "r²SCAN", "program": "dft", "energy_above_hull_meV_per_atom": 0, "magnetic_order": "antiferromagnetic"}, "notes_on_the_results": {"notes": ["Of the sites that DFT relaxed, the cheapest is O2.", "Relaxing moves the nearest atoms: 3 Cu by 0.09 Å inwards on average.", "The crystal's gap in r²SCAN is 1.12 eV, and the vacancy leaves 1.0 empty states in it, about 0.7 eV above the valence band. Its filled levels lie up to about 0.3 eV above the valence band, so any electrons that it frees lie there or lower.", "A learned potential (PET-OMat) gave DFT its first guess, and found no other low minimum by pushing the atoms around this vacancy. A further site was relaxed only with that potential, which puts O1 higher, though it can misrank them.", "The remaining notes are on the crystal's structure and ground state.", "Without a U, the gap in r²SCAN of a compound with moments on an open d shell can be several times too narrow."]}, "run_times": {"this_property": ["The learned potential PET-OMat, relaxations of a supercell with a vacancy (79 atoms, 2 defect positions): 42 s on 16 vCPUs (AMD EPYC).", "r²SCAN relaxation in a fixed cell, 2 runs (8 k-points, spin-polarised): 12 min (80 atoms, 5 steps) and 27 min (79 atoms, 8 steps) on 16 vCPUs (AMD EPYC).", "r²SCAN single point, 3 runs (spin-polarised): from 18 s (16 atoms, 135 k-points) to 7.3 min (79 atoms, 3×3×3 k-mesh) on 16 vCPUs (AMD EPYC), summing to 11 min.", "r²SCAN single point (16 atoms, 40 k-points, spin-polarised): 16 s on 4 vCPUs (AMD EPYC).", "Together these used 13 vCPU-hours.", "Its runs, timed or not, include those on the perfect crystal, but not any shared ones behind its element's energy."]}}